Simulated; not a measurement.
{"formula": "BiGaAl2O6", "space_group": "C2/c", "property": "dielectric response", "method": {"name": "r²SCAN perturbation theory, at 0 K", "program": "dft", "known_error": "In our tests of r²SCAN on salts of Pb or Bi, without spin–orbit coupling, no electronic permittivity under 10 was compared with a measurement."}, "notes": ["The indices and the reflectance, at normal incidence, hold well below the gap and above the vibrations, and the polarisability is by Clausius and Mossotti's relation. A single permittivity is a mean over directions, and the single index and the reflectance follow from the mean electronic permittivity. The principal indices are listed lowest first, and the birefringence is their spread.", "Tensors have x along a and y in the plane of a and b, and a Born tensor is that of the atom at its site's listed position, with a row for each direction of the field. An element's sites are numbered in the structure's order.", "The listed frequencies are harmonic, at Γ and transverse, with each degenerate set given once, and a negative one is imaginary. Stability away from Γ wasn't calculated.", "The remaining notes are on the crystal's structure and ground state.", "With spin–orbit coupling a gap in r²SCAN is usually too narrow, so it needn't be nearer the real one than the gap without."], "caution": "Some of these results are doubtful; see the notes after them.", "values": {"static_permittivity": null, "electronic_permittivity": 3.84, "ionic_permittivity": null, "refractive_index": 1.96, "principal_refractive_indices": [1.885, 1.95, 2.04], "birefringence": 0.155, "reflectance_below_the_gap": 0.105, "electronic_polarisability_Å3_per_formula_unit": 14.6, "static_permittivity_tensor": null, "electronic_permittivity_tensor": [[3.62, 0, -0.18], [0, 3.8, 0], [-0.18, 0, 4.1]], "born_charges_e": [{"site": "Bi", "mean": 4.45, "tensor": [[3.57, 0, -1.03], [0, 4.53, 0], [-1.03, 0, 5.25]]}, {"site": "Ga", "mean": 2.66, "tensor": [[2.2, 0, -0.41], [0, 2.57, 0], [-0.44, 0, 3.19]]}, {"site": "Al", "mean": 2.96, "tensor": [[3.27, 0.16, 0.36], [0.05, 2.9, 0.28], [0.4, 0.06, 2.7]]}, {"site": "O1", "mean": -2.13, "tensor": [[-1.6, -0.57, 0.39], [-0.68, -2.67, -0.2], [0.3, -0.06, -2.12]]}, {"site": "O2", "mean": -2.08, "tensor": [[-2.4, 0.29, -0.16], [-0.03, -1.65, -0.36], [-0.19, -0.39, -2.19]]}, {"site": "O3", "mean": -2.3, "tensor": [[-2.16, -0.34, 0.14], [-0.36, -2.13, 0.13], [0.23, 0.39, -2.62]]}], "infrared_active_frequencies_cm-1": [29, 88, 111, 136, 157, 217, 234, 244, 285, 330, 335, 353, 387, 434, 444, 466, 474, 494, 513, 534, 599, 613, 655, 728, 778, 780, 800], "permittivity_that_each_adds": null, "other_optical_frequencies_cm-1": [-40, 93, 101, 102, 162, 194, 203, 248, 250, 284, 293, 300, 343, 356, 390, 420, 421, 432, 459, 496, 511, 525, 582, 583, 617, 664, 763, 775, 794, 802], "highest_polar_longitudinal_frequency_cm-1": 861}, "structure": {"cell": {"a": 8.661, "b": 10.683, "c": 6.055, "beta": 116.12}, "sites": [["Bi", "4e", 0, 0.1044, 0.25], ["Ga", "4e", 0, 0.7965, 0.25], ["Al", "8f", 0.1288, 0.4261, 0.1688], ["O", "8f", 0.1003, 0.2671, 0.059], ["O", "8f", 0.1199, 0.4514, 0.4595], ["O", "8f", 0.1317, 0.0782, 0.6875]], "relaxed_in": "r²SCAN", "starting_structure": "a calculated one from the Alexandria database"}, "ground_state": {"method": "r²SCAN", "program": "dft", "energy_above_hull_meV_per_atom": 112, "magnetic_order": "none"}, "notes_on_the_results": {"notes": ["The static permittivity is too unsure to count as a result. A vibration at Γ is imaginary, at 40i cm⁻¹, so in r²SCAN the crystal would distort, unless zero-point motion or heat holds it. The ions' response holds only at a minimum. Moving the atoms along the vibration at 40i cm⁻¹ would lower the space group to P-1. As calculated, the static permittivity would be 14.4 along b, and from 33.8 to 72.7 in the plane of a and c, with a mean of 40.3.", "The lowest optical vibration's kinetic energy is 83% Bi and 12% O, and the highest one's 83% O and 17% Al.", "The structure's symmetry forbids piezoelectricity.", "The remaining notes are on the crystal's structure and ground state.", "Without spin–orbit coupling, a wide gap in r²SCAN of an oxide of Bi is typically within about 10% of the measured edge of absorption."]}, "run_times": {"this_property": ["r²SCAN DFPT Γ-point phonons, permittivity and Born charges with their ground state (20 atoms, 36 k-points, further k-points of its own for the field's response): 50 s on 16 vCPUs (Intel Xeon)."]}}